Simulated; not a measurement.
{"formula": "La2Rh3Ga5", "space_group": "Ibam", "property": "plasma frequency and Fermi velocity", "method": {"name": "r²SCAN", "program": "The DFT code and BoltzTraP2 26.3.1", "known_error": "In our tests on 28 metals, its plasma frequencies missed the measured ones by 13% in the median and were mostly too high, most of all in the magnets Fe and FeSn, at 1.7 and 2.6 times the measured."}, "notes": ["BoltzTraP2 interpolated the bands from 1976 irreducible k-points. The sums over the Fermi surface are at 300 K, without spin–orbit coupling. The plasma frequency is Drude's, unscreened. All electrons are taken to have one mean free path λ, which isn't calculated. Correlations that make electrons heavier are left out."], "values": {"plasma_frequency_eV": 2.47, "rms_fermi_velocity_1e5_m_per_s": 3.07, "resistivity_times_mean_free_path_1e-16_ohm_m2": 27.2, "lowest_plasma_frequency_eV": 2.07, "highest_plasma_frequency_eV": 2.79, "resistivity_times_mean_free_path_along_best_axis_1e-16_ohm_m2": 21.6, "resistivity_times_mean_free_path_along_worst_axis_1e-16_ohm_m2": 37.6}, "structure": {"cell": {"a": 10.197, "b": 12.787, "c": 5.802}, "sites": [["La", "8j", 0.2257, 0.3635, 0], ["Rh", "4a", 0, 0, 0.25], ["Rh", "8j", 0.0967, 0.6448, 0], ["Ga", "4b", 0.5, 0, 0.25], ["Ga", "8g", 0, 0.2089, 0.25], ["Ga", "8j", 0.1637, 0.0932, 0]], "relaxed_in": "r²SCAN", "starting_structure": "a calculated one from the Alexandria database"}, "ground_state": {"method": "r²SCAN", "program": "dft", "energy_above_hull_meV_per_atom": 0, "magnetic_order": "none"}, "notes_on_the_results": {"notes": ["The plasma frequency is 2.79 eV along c, 2.48 along b and 2.07 along a, with a root mean square of 2.47. On their own k-mesh, these sums have 0.47 states per eV and atom at the Fermi level.", "The resistivity times λ is 21.6 × 10⁻¹⁶ Ω m² along c, 26.8 along b and 37.6 along a, with a harmonic mean of 27.2."]}, "run_times": {"this_property": ["r²SCAN single point with band energies, 10 runs (20 atoms, 135 k-points): from 11 s (bands at 51 k-points) to 3.6 min (bands at 988 k-points) on 16 vCPUs, summing to 13 min.", "BoltzTraP2, band interpolation and Boltzmann transport, 5 runs (20 atoms, 7 bands): from 2 s (51 irreducible k-points) to 20 s (1,976 irreducible k-points) on 4 vCPUs (Intel Xeon), summing to 32 s.", "Together these used 3.6 vCPU-hours."]}}